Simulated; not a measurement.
{"formula": "Cs2RbMnH6", "space_group": "I4/mmm", "property": "orbital make-up of the electronic states", "method": {"name": "r²SCAN, with Löwdin's projections of the states", "program": "our DFT code", "known_error": "In our tests on 61 crystals, our DFT code and VASP agreed within 0.05 eV on a centre and 1 point on a share nine times in ten, but another choice of orbitals often changes a share by 10 to 60% of itself, and typically moves a centre by 0.1 eV, or by 0.3 for an early metal's d and 0.7 for a metal's p."}, "notes": ["Our DFT code projects the states on free atoms' orbitals, made orthogonal by Löwdin's method, and our own script averages over energy, so counts and shares are approximate.", "A shell's centre is the mean energy of the middle 80% of its filled states, over all its element's atoms, and its marks are the means around their 10% and 90% points. Its count includes its share of the bonds, so a formally empty shell has one too.", "Energies are from the Fermi level, and states are counted down to −12 eV, or −17 for Cs 5p and Rb 4p. A shell may have gaps between its marks, so its centre is a mean and needn't be a level. Weight in a distant band can pull a mark far out, and the centre too.", "Densities of states are of both spins, and are converged to about 5%, except beside narrow peaks and in dips. Those at the Fermi level are averaged over about 0.1 eV, so beside a steep edge they take in its tail.", "The empty d shells of Cs and Rb aren't projected on, though those of Ca, Sr and Ba are. So the other atoms' figures take in part of that weight, and can read up to about a fifth higher than they would beside one of those three.", "The rest of the states lies in shells that aren't named, such as most elements' outer s, or in no orbital, as between the atoms. Most metals' empty p shells aren't projected on, so their neighbours' counts and shares take in part of that weight.", "These states are calculated without spin–orbit coupling, which would split Cs 5p and Rb 4p.", "The remaining notes are on the crystal's structure and ground state.", "r²SCAN can give a metal moments that are too large, or that the real one lacks, and can choose the wrong order."], "caution": "The crystal's structure or ground state is in some doubt; see the notes after the results.", "structure": {"cell": {"a": 6.315, "c": 9.598}, "sites": [["Cs", "4d", 0, 0.5, 0.25], ["Rb", "2a", 0, 0, 0], ["Mn", "2b", 0, 0, 0.5], ["H", "4e", 0, 0, 0.2953], ["H", "8h", 0.3091, 0.3091, 0]], "relaxed_in": "r²SCAN", "starting_structure": "a calculated one from the Alexandria database"}, "values": {"filled_shells": {"Cs 5p": {"electrons_per_atom": 6.0, "centre_eV": -10.21, "lower_mark_eV": -10.4, "upper_mark_eV": -9.9}, "Rb 4p": {"electrons_per_atom": 6.0, "centre_eV": -13.13, "lower_mark_eV": -13.2, "upper_mark_eV": -13.1}, "Mn 3d": {"electrons_per_atom": 5.3, "centre_eV": -4.12, "lower_mark_eV": -5.2, "upper_mark_eV": -2.9}, "H 1s": {"electrons_per_atom": 1.5, "centre_eV": -3.89, "lower_mark_eV": -6.0, "upper_mark_eV": -2.4}}, "states_at_the_fermi_level_per_eV_per_atom": 0.017, "mean_states_per_eV_per_atom_in_ranges_from_the_fermi_level": {"−1.5 to 0 eV": 0.067, "−0.3 to 0 eV": 0.091, "0 to 0.3 eV": 0.03, "0 to 1.5 eV": 0.28}, "shares_at_the_fermi_level_percent": {"H 1s": 56, "Mn 3d": 28, "the rest": 17}, "states_at_the_fermi_level_per_eV_per_atom_of_its_element": {"Mn 3d": 0.046, "H 1s": 0.015}}, "ground_state": {"method": "r²SCAN", "program": "our DFT code", "energy_above_hull_meV_per_atom": 28, "magnetic_order": "ferromagnetic", "kind_of_order_is_decided_in_this_method": null}, "notes_on_the_results": {"notes": ["Within 1.5 eV of the Fermi level the density of states, per eV and atom and averaged over about 0.1 eV, is highest (0.80) at +1.10 eV. It stays above half of that from +0.78 to +1.23 eV. Unaveraged, it is under 0.002, as in a gap or a very light band, from about −2.62 to −0.93 eV.", "The remaining notes are on the crystal's structure and ground state.", "The crystal's relaxation began in space group Fm-3m with 10 atoms in the primitive cell, and didn't keep that symmetry.", "The ground state's bands, in r²SCAN, touch or overlap only slightly, and that functional can close a real gap."]}, "run_times": {"this_property": ["Our DFT code, r²SCAN single point with density of states (20 atoms, 75 k-points, 847-point k-mesh for the density of states, spin-polarised): 1.8 min on 4 vCPUs (Intel Xeon)."]}}